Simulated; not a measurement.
{"formula": "ScZr2AlC", "space_group": "P4/mmm", "property": "optical response and colour of a metal", "method": {"name": "r²SCAN", "program": "dft", "known_error": "In our tests on 21 metals, its reflectance near 633 nm missed the measured one by 4 percentage points in the median, but by 19 to 28 in copper, TiN and AuAl₂, and in an earlier test by 38 in VN."}, "notes": ["The spectrum is that of independent particles, without local fields or spin–orbit coupling. The free electrons' damping isn't calculated, but taken as 0.1 eV. The transitions between bands are smeared by 0.1 eV, and their lifetimes, which would smooth peaks and dips, are left out.", "A reflectance is a flat surface's at normal incidence, and the colour is that of its mirror reflection in daylight. They and ε are means over polarisations. The film is free-standing and has that mean ε, and the sunlight is AM1.5G. The sphere is far smaller than the wavelength, and a value for a range is a mean over photon energy.", "The lowest plasmon is taken as the first energy at which ε₁ rises through zero with an ε₂ under 2, or under 5 if that zero is sharp. The strongest peak of energy loss can lie far higher. Over 8 eV ε₁ often grazes zero, so the plasmon can be many eV wide, and another zero could have counted. Its energy hasn't been tested against measurement."], "values": {"unscreened_plasma_energy_of_free_electrons_eV": 3.77, "least_unscreened_plasma_energy_over_polarisations_eV": 3.68, "polarisation_of_plasmon_and_onset": "none, as they are those of the mean ε", "lowest_plasmon_eV": 15.79, "interband_onset_eV": null, "reflectance_percent": {"450 nm": 59, "550 nm": 51, "633 nm": 49, "650 nm": 48}, "permittivity_at_633_nm": {"ε1": 18, "ε2": 19}, "interband_ε2": {"0.5 eV": 1.8, "0.75 eV": 4.2, "1 eV": 6.7, "1.25 eV": 9.3, "1.5 eV": 11, "2 eV": 20, "3 eV": 19, "5 eV": 7.2}, "colour_CIELAB": {"L*": 77, "a*": 1, "b*": -7, "C*": 7}, "sunlight_absorbed_by_an_opaque_piece_percent": 52, "daylight_through_a_10_nm_film_percent": 18, "width_of_hyperbolic_range_eV": 0.0, "absorption_of_a_small_sphere_in_water_um2_per_um3": {"400 to 700 nm": 9.1, "700 to 1350 nm": 3.6}, "mean_interband_ε2_from_800_to_2500_nm": 6.9}, "structure": {"cell": {"a": 4.529, "c": 4.456}, "sites": [["Sc", "1a", 0, 0, 0], ["Zr", "2e", 0, 0.5, 0.5], ["Al", "1c", 0.5, 0.5, 0], ["C", "1b", 0, 0, 0.5]], "relaxed_in": "r²SCAN", "starting_structure": "a calculated one from the Alexandria database"}, "ground_state": {"method": "r²SCAN", "program": "dft", "energy_above_hull_meV_per_atom": 41, "magnetic_order": "none"}, "notes_on_the_results": {"notes": ["The free electrons' plasma energy is 3.77 eV (3.7 across c and 3.9 along c). The mean ε₁ first rises through zero at 0.78 eV, but with an ε₂ of 7.4 that is too damped to count as a plasmon. The lowest zero that is sharp, or has little loss, is the plasmon at 15.79 eV.", "Up to 8 eV, the mean ε₂ of the transitions between bands has local peaks of 28 at 2.6 eV and 8.8 at 6.0 eV. It is already over 1 at 0.3 eV, the lowest energy that is looked at, so no onset is given. A clear window, in which it stays under 1 just above the plasmon, is looked for only where the plasmon lies under 5 eV.", "Between 0.5 and 5 eV, a small sphere of it in water absorbs with its most prominent peak at 0.80 eV, where its cross-section for each volume is 8.8 μm² per μm³ and ε is −3.9 + 5.6i for the polarisation that absorbs most. By 5 eV that cross-section has risen further, to 62. The sphere's plasmon needs ε₁ near −3.5 and a small ε₂.", "From 4.85 eV to 5.45 eV, ε₁ is negative for one polarisation and positive for another, and that is the widest of several such stretches. But to count as hyperbolic it has to be larger in size than ε₂ in both, and no such range is 0.05 eV wide. Within that stretch it comes nearest at 5.07 eV, where ε is −0.91 + 7.6i across c and 0.74 + 6.1i along c."]}, "run_times": {"this_property": ["r²SCAN single point with independent-particle optics (5 atoms, 640 k-points, 320-point k-mesh for the optics, 65 bands, k·p interpolation between the k-points): 28 s on 4 vCPUs (AMD EPYC)."]}}